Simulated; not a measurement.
{"formula": "Cu3TaTe4", "space_group": "P-43m", "property": "large polarons", "method": {"name": "r²SCAN+rVV10, by Fröhlich's model and Feynman's solution of it, from the band masses, the Born charges and the vibrations at Γ, with the response to a field in r²SCAN", "program": "dft", "known_error": "In our tests on six simple semiconductors and halides, the electrons' coupling lay within 20% of the value that follows from measurements in five (listed by Devreese, arXiv:cond-mat/0004497) and was half of it in CuCl (whose measured phonon we took from memory), and holes, edges of d or f bands and compounds of Pb, Bi or Po weren't tested."}, "notes": ["Spin–orbit coupling is left out. Where the edge is made of the p, d or f levels of Ta or Te, it can change a mass severalfold, and the other values change with the mass.", "Masses are in electron masses, at the polar phonons' energy from each band edge, and α is the Fröhlich coupling. The model leaves out short-range forces, which can trap a carrier whatever its α.", "The remaining notes are on the crystal's structure and ground state.", "r²SCAN+rVV10 puts Cu's and Ag's filled d levels too high, so such a compound's gap is typically 0.6 to 1.1 eV too narrow, and can close."], "caution": "Some of these results are doubtful; see the notes after them.", "structure": {"cell": {"a": 5.902}, "sites": [["Cu", "3c", 0, 0.5, 0.5], ["Ta", "1b", 0.5, 0.5, 0.5], ["Te", "4e", 0.2408, 0.2408, 0.2408]], "relaxed_in": "r²SCAN+rVV10", "starting_structure": "a calculated one from the Materials Project"}, "values": {"electron_frohlich_coupling": 0.113, "electron_polaron_binding_meV": 2.0, "electron_polaron_mass_m_e": 0.98, "hole_frohlich_coupling": 0.076, "hole_polaron_binding_meV": 1.4, "hole_polaron_mass_m_e": 0.54, "mean_longitudinal_polar_phonon_meV": 18}, "ground_state": {"method": "r²SCAN+rVV10", "program": "dft", "energy_above_hull_meV_per_atom": 0, "magnetic_order": "none"}, "notes_on_the_results": {"notes": ["ε∞ is 8.86 and ε₀ is 9.18, and 1/ε∞ − 1/ε₀, as a mean over directions, is 0.00389. The longitudinal polar modes that screen most lie between 12 and 28 meV.", "Electrons, at X: the conductivity mass is 0.96, and α uses ⟨√m⟩² = 1.0. Summed over the polar modes, α is 0.11, and with a mean phonon of 18 meV the length √(ħ/2mω) is 14.3 Å. The polaron is bound by 2.0 meV, and its mass is 0.98. With the band's anisotropy, the coupling is taken to add to the polaron's mass as α = 0.12 would in a round band. By direction and band, the masses run from about 0.73 to 2.6 or more, so one mass stands for them only roughly.", "Holes, at R: the conductivity mass is 0.53, and α uses ⟨√m⟩² = 0.48, over 3 bands. Summed over the polar modes, α is 0.08, and with a mean phonon of 18 meV the length √(ħ/2mω) is 21.1 Å. The polaron is bound by 1.4 meV, and its mass is 0.54. By direction and band, the masses run from about 0.30 to 1.3 or more, so one mass stands for them only roughly.", "With so narrow a calculated gap, ε∞ and a light band's mass can be far off, and the polarons' values with them."]}, "run_times": {"this_property": ["r²SCAN+rVV10 finite-difference Γ-point phonons with their ground state (8 atoms, 5×5×5 k-mesh): 53 s on 16 vCPUs (AMD EPYC).", "r²SCAN DFPT permittivity and Born charges with their ground state (8 atoms, 5×5×5 k-mesh, 10×10×10 k-mesh for the field's response in a reduced basis): 5.5 min on 4 vCPUs (AMD EPYC).", "r²SCAN+rVV10 single point with band energies, 2 runs (8 atoms, 54 k-points): 42 s (bands at 56 k-points) and 42 s (bands at 49 k-points) on 4 vCPUs (AMD EPYC).", "Together these used 42 vCPU-minutes."]}}